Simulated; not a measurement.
{"formula": "Y3PdGa3Ge2", "space_group": "P-62m", "property": "Bader charges", "method": {"name": "r²SCAN, with Bader's analysis of the density", "program": "our DFT code", "known_error": "In our tests on over 100 crystals, our DFT code's and VASP's mean charges of an element differed by 0.01 e in the median, and by about 0.3 e at most, in perchlorates, where our DFT code's match a calculation with all the electrons."}, "notes": ["A Bader charge is not an oxidation state: in a salt it's usually smaller, and in an alloy it also counts how the atoms share the space.", "Our own script averages the atoms' charges, and gives any maximum of the density on a bond between two like atoms of a non-metal or metalloid to those atoms.", "Electrons between the atoms, as in an electride, count as an atom's unless the density has a maximum there."], "structure": {"cell": {"a": 6.988, "c": 4.226}, "sites": [["Y", "3f", 0.4119, 0, 0], ["Pd", "1a", 0, 0, 0], ["Ga", "3g", 0.7656, 0, 0.5], ["Ge", "2d", "1/3", "2/3", 0.5]], "relaxed_in": "r²SCAN", "starting_structure": "a calculated one from the Alexandria database"}, "values": {"mean_charges_e": {"Y": 1.61, "Pd": -1.2, "Ga": -0.2, "Ge": -1.51}, "mean_basin_volumes_Å3": {"Y": 15.9, "Pd": 21.8, "Ga": 18.9, "Ge": 26.2}}, "ground_state": {"method": "r²SCAN", "program": "our DFT code", "energy_above_hull_meV_per_atom": 18, "magnetic_order": "none"}, "run_times": {"this_property": ["Our DFT code, r²SCAN single point with Bader charges (9 atoms, 588 k-points): 26 s on 4 vCPUs (AMD EPYC)."]}}